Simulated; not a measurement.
{"formula": "ZnS2O6·6H2O", "space_group": "P-1", "property": "relaxed structure and formation energy", "method": {"name": "r²SCAN+rVV10", "program": "dft", "known_error": "On molecular and organic crystals with hydrogen in our tests, none with a Hubbard U, it put 14 formation energies 0.1 eV per atom below their measured enthalpies, and made volumes 5% too small, on average. Its competing phases and elements may have used any of our builds. Put on one zero, their energies agreed within 0.13 meV per atom in nine of ten, but about one magnetic run in fifty ended in another state."}, "notes": ["The hull is built from a list of measured and predicted phases of these elements, in the same method. Most of those were relaxed by a learned potential and then loosely by DFT, which in a few left the potential's cell as it was.", "The formation energy leaves out zero-point energy, which matters with so much hydrogen.", "The cohesive energy is relative to free atoms, and not to free molecules.", "A label such as H1 counts that element's sites, in the structure's order.", "The formation energy is relative to hcp Zn, H₂ molecules, orthorhombic S₈ and O₂ molecules.", "Our list of phases has no other structure of this formula, so none was compared.", "In a crystal of molecules, the gap in r²SCAN+rVV10 was typically 35 to 45% narrower than by G₀W₀ in our tests."], "structure": {"cell": {"a": 6.299, "b": 6.761, "c": 6.663, "alpha": 101.69, "beta": 94.69, "gamma": 95.03}, "sites": [["Zn", "1a", 0, 0, 0], ["H", "2i", 0.193, 0.0797, 0.3963], ["H", "2i", 0.075, 0.4121, 0.1733], ["H", "2i", 0.1709, 0.6652, 0.8416], ["H", "2i", 0.1919, 0.8467, 0.301], ["H", "2i", 0.2977, 0.1402, 0.8044], ["H", "2i", 0.4017, 0.1561, 0.0277], ["S", "2i", 0.4943, 0.4539, 0.6453], ["O", "2i", 0.0354, 0.6956, 0.8952], ["O", "2i", 0.1229, 0.9679, 0.2899], ["O", "2i", 0.292, 0.6022, 0.3065], ["O", "2i", 0.3031, 0.0696, 0.9183], ["O", "2i", 0.3248, 0.285, 0.6048], ["O", "2i", 0.4421, 0.6334, 0.7871]], "relaxed_in": "r²SCAN+rVV10", "before_relaxation": {"source": "a measured one from the Crystallography Open Database", "space_group": "P-1", "cell": {"a": 6.491, "b": 6.752, "c": 6.799, "alpha": 101.47, "beta": 96.2, "gamma": 94.58}, "sites": [["Zn", "1a", 0, 0, 0], ["H", "2i", 0.019, 0.048, 0.356], ["H", "2i", 0.031, 0.381, 0.176], ["H", "2i", 0.149, 0.677, 0.819], ["H", "2i", 0.167, 0.868, 0.294], ["H", "2i", 0.299, 0.134, 0.83], ["H", "2i", 0.356, 0.161, 0.02], ["S", "2i", 0.4984, 0.4549, 0.6411], ["O", "2i", 0.0428, 0.702, 0.8789], ["O", "2i", 0.1328, 0.963, 0.283], ["O", "2i", 0.2903, 0.5907, 0.3072], ["O", "2i", 0.2911, 0.0882, 0.9283], ["O", "2i", 0.3431, 0.2796, 0.5991], ["O", "2i", 0.4412, 0.6305, 0.7761]]}}, "values": {"formation_energy_eV_per_atom": -1.197, "energy_above_hull_meV_per_atom": 34, "cohesive_energy_eV_per_atom": 3.79, "band_gap_eV": 5.84, "gap_is_direct": false, "least_direct_gap_eV": 6.05, "density_g_per_cm3": 2.01, "volume_Å3_per_atom": 10.2, "magnetic_order": "none", "dimensions_of_bonding": 0, "is_polar": false, "nearest_neighbours_Å": {"H–O": 0.97, "S–O": 1.46, "Zn–O": 2.07}, "neighbours": {"Zn": "6 O (4 at 2.07 and 2 at 2.08 Å) [ZnO₆ octahedron]", "H1, H2, H3, H4, H5 and H6": "1 O at 0.97 Å, facing 1 O at 1.80 to 1.84 Å (O–H···O 167 to 178°)", "S": "3 O at 1.46 Å and 1 S at 2.16 Å", "O1, O2 and O4": "2 H at 0.97 Å (106 to 108° apart) and 1 Zn at 2.07 to 2.08 Å", "O3, O5 and O6": "1 S at 1.46 Å"}, "lowest_mixture_of_other_formulas": [{"formula": "(H3O)4(SO4)2·9H2O", "space_group": "Cm", "share_of_atoms": 0.654, "formation_energy_eV_per_atom": -1.133, "structure_is_from": "the Materials Project"}, {"formula": "ZnSO4·H2O", "space_group": "C2/c", "share_of_atoms": 0.333, "formation_energy_eV_per_atom": -1.469, "structure_is_from": "the Materials Project"}, {"formula": "S", "share_of_atoms": 0.012}], "energy_above_that_mixture_meV_per_atom": 34}, "measured": ["The calculation began from the structure of COD 2106486 (Black et al., Acta Crystallographica B 31, 615, 1975).", "Measured on ZnS2O6(H2O)6 (phase not stated): formation enthalpy -1.181 eV/atom (298 K).", "Measured on ZnS2O6(H2O)6 (phase not stated): formation enthalpy -735.2 kcal/mol, or -1.181 eV/atom (298 K).", "Measured on ZnS2O6(H2O)6 (phase not stated): formation enthalpy -735.2 kcal/mol (298 K).", "Measured: volume 10.69 Å³/atom (diffraction)."], "notes_on_the_results": {"notes": ["DFT reaches this structure both by itself and after a learned potential has taken the relaxation's first steps. No distortion of lower symmetry was looked for, except any that an order of spins or orbitals brings, so the crystal may be unstable against one.", "The strongest bonds, judged by their lengths, form separate ZnO₆H₁₂ and S₂O₆ groups, and the shortest contact between those is H–O at 1.80 Å. Between atoms other than H it is O–O at 2.76 Å.", "No moments survive from a start with parallel spins.", "The band gap is indirect, from a point near k = (0.46, 0.43, −0.23) to a point near k = (0.02, 0.12, −0.25). The least direct gap lies at a point near k = (0.04, 0.17, −0.23). Here k is in the reciprocal axes of the conventional cell."]}, "run_times": {"relaxation_and_ground_state": ["The learned potential PET-MAD, first guess at the structure, which DFT may not use (27 atoms): 16 s on 4 vCPUs (Intel Xeon).", "r²SCAN+rVV10 single point, 2 runs (27 atoms, 36 k-points, spin-polarised): 6 to 11 s each on 16 vCPUs (Intel Xeon).", "r²SCAN+rVV10 relaxation, 4 runs (27 atoms): from 8 s (24 k-points, 7 steps) to 18 s (144 k-points, 2 steps) on 16 vCPUs, summing to 53 s.", "r²SCAN+rVV10 single point with band energies, 2 runs (27 atoms, 36 k-points): 10 s (bands at 38 k-points) and 11 s (bands at 151 k-points) on 16 vCPUs (Intel Xeon).", "Together these used 25 vCPU-minutes."]}}